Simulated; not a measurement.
{"formula": "Y3Ir2PdAl3", "space_group": "P-62m", "property": "Bader charges", "method": {"name": "r²SCAN, with Bader's analysis of the density", "program": "our DFT code", "known_error": "In our tests on over 100 crystals, our DFT code's and VASP's mean charges of an element differed by 0.01 e in the median, and by about 0.3 e at most, in perchlorates, where our DFT code's match a calculation with all the electrons."}, "notes": ["A Bader charge is not an oxidation state: in a salt it's usually smaller, and in an alloy it also counts how the atoms share the space.", "Our own script averages the atoms' charges, and gives any maximum of the density on a bond between two like atoms of a non-metal or metalloid to those atoms.", "Electrons between the atoms, as in an electride, count as an atom's unless the density has a maximum there.", "The values leave out spin–orbit coupling."], "structure": {"cell": {"a": 7.062, "c": 4.013}, "sites": [["Y", "3f", 0.4169, 0, 0], ["Ir", "2d", "1/3", "2/3", 0.5], ["Pd", "1a", 0, 0, 0], ["Al", "3g", 0.7543, 0, 0.5]], "relaxed_in": "r²SCAN", "starting_structure": "a calculated one from the Open Quantum Materials Database"}, "values": {"mean_charges_e": {"Y": 1.67, "Ir": -2.83, "Pd": -2.9, "Al": 1.18}, "mean_basin_volumes_Å3": {"Y": 14.6, "Ir": 32.2, "Pd": 30.7, "Al": 11.4}}, "ground_state": {"method": "r²SCAN", "program": "our DFT code", "energy_above_hull_meV_per_atom": 48, "magnetic_order": "none"}, "run_times": {"this_property": ["Our DFT code, r²SCAN single point with Bader charges (9 atoms, 588 k-points): 33 s on 4 vCPUs (AMD EPYC)."]}}